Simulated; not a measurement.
{"formula": "BaSn(OH)6", "space_group": "P2_1/c", "property": "relaxed structure and formation energy", "method": {"name": "r²SCAN", "program": "dft", "known_error": "On oxides and halides in our tests, it missed measured formation enthalpies by 0.07 eV per atom and volumes by 1% on average. Its competing phases and elements may have used one too. Put on one zero, their energies agreed within 0.13 meV per atom in nine of ten, but about one magnetic run in fifty ended in another state."}, "notes": ["A learned potential took the relaxation's first steps, and DFT finished it. No distortion of lower symmetry was looked for, except any that an order of spins or orbitals brings, so the crystal may be unstable against one.", "The values with spin–orbit coupling rest on a further run, with no atom moved. All the others leave it out.", "The hull is built from a list of measured and predicted phases of these elements, in the same method. Most of those were relaxed by a learned potential and then loosely by DFT, which in a few left the potential's cell as it was.", "The formation energy leaves out zero-point energy, which matters with so much hydrogen.", "A label such as Sn1 counts that element's sites, in the structure's order.", "The formation energy is relative to bcc Ba, grey Sn, O₂ molecules and H₂ molecules.", "Our list of phases has no other structure of this formula, so none was compared.", "The gap in r²SCAN is typically 20 to 30% too narrow, by our tests."], "structure": {"cell": {"a": 9.361, "b": 6.38, "c": 11.023, "beta": 118.27}, "sites": [["Ba", "4e", 0.1792, 0.0036, 0.7174], ["Sn", "2a", 0, 0, 0], ["Sn", "2d", 0.5, 0, 0.5], ["O", "4e", 0.0432, 0.5965, 0.693], ["O", "4e", 0.0901, 0.7123, 0.9807], ["O", "4e", 0.2213, 0.1486, 0.0818], ["O", "4e", 0.2873, 0.1585, 0.3944], ["O", "4e", 0.3726, 0.717, 0.455], ["O", "4e", 0.4946, 0.0214, 0.6886], ["H", "4e", 0.1309, 0.512, 0.7635], ["H", "4e", 0.1848, 0.7289, 0.9663], ["H", "4e", 0.261, 0.2211, 0.4632], ["H", "4e", 0.3088, 0.0713, 0.1569], ["H", "4e", 0.4241, 0.6223, 0.5319], ["H", "4e", 0.4904, 0.1696, 0.7051]], "relaxed_in": "r²SCAN", "before_relaxation": {"source": "a measured one from the Crystallography Open Database", "space_group": "P2_1/c", "cell": {"a": 9.393, "b": 6.344, "c": 11.031, "beta": 118.3}, "sites": [["Ba", "4e", 0.1818, 0.0036, 0.719], ["Sn", "2a", 0, 0, 0], ["Sn", "2d", 0.5, 0, 0.5], ["O", "4e", 0.0416, 0.5975, 0.6917], ["O", "4e", 0.0888, 0.7122, 0.9808], ["O", "4e", 0.2198, 0.1473, 0.0816], ["O", "4e", 0.2866, 0.1543, 0.394], ["O", "4e", 0.3776, 0.715, 0.455], ["O", "4e", 0.492, 0.0201, 0.686], ["H", "4e", 0.1252, 0.5228, 0.7652], ["H", "4e", 0.1793, 0.7383, 0.9755], ["H", "4e", 0.2613, 0.2231, 0.4613], ["H", "4e", 0.3172, 0.0667, 0.1572], ["H", "4e", 0.4093, 0.6312, 0.5294], ["H", "4e", 0.4839, 0.1645, 0.7039]]}}, "values": {"formation_energy_eV_per_atom": -1.582, "energy_above_hull_meV_per_atom": 0, "cohesive_energy_eV_per_atom": 4.18, "band_gap_eV": 4.51, "gap_is_direct": true, "least_direct_gap_eV": 4.51, "density_g_per_cm3": 4.1, "volume_Å3_per_atom": 10.35, "magnetic_order": "none", "formation_energy_with_spin_orbit_eV_per_atom": -1.58, "band_gap_with_spin_orbit_eV": 4.5, "least_direct_gap_with_spin_orbit_eV": 4.51, "dimensions_of_bonding": 3, "is_polar": false, "nearest_neighbours_Å": {"O–H": 0.96, "Sn–O": 2.04, "Ba–O": 2.71}, "neighbours": {"Ba": "8 O at 2.71 to 3.12 Å", "Sn1 and Sn2": "6 O at 2.04 to 2.11 Å [SnO₆ octahedron, angles 85 to 95°]", "O1 and O2": "1 H at 0.98 Å, 1 Sn at 2.06 to 2.07 Å and 2 Ba at 2.71 to 2.85 Å", "O3, O4 and O5": "1 H at 0.96 to 0.99 Å, 1 Sn at 2.04 to 2.09 Å and 1 Ba at 2.76 to 2.81 Å", "O6": "1 H at 0.97 Å, 1 Sn at 2.11 Å and 1 Ba at 3.12 Å", "H1, H2 and H4": "1 O at 0.98 Å, facing 1 O at 1.85 to 1.92 Å (O–H···O 167 to 177°)", "H3": "1 O at 0.99 Å, facing 1 O at 1.73 Å (O–H···O 175°)", "H5": "1 O at 0.96 Å, facing 1 O at 2.81 Å (O–H···O 117°, beyond van der Waals contact)", "H6": "1 O at 0.97 Å, facing 1 O at 2.51 Å (O–H···O 165°)"}, "shortest_distances_of_other_pairs_Å": {"Ba–Sn": 3.84}, "lowest_mixture_of_other_formulas": [{"formula": "Ba2Sn(OH)8", "space_group": "P2_1/c", "share_of_atoms": 0.679, "formation_energy_eV_per_atom": -1.685, "structure_is_by_analogy": true}, {"formula": "H2O", "space_group": "Cmc2_1", "share_of_atoms": 0.214, "formation_energy_eV_per_atom": -1.045, "structure_is_from": "the Materials Project"}, {"formula": "SnO2", "space_group": "P4_2/mnm", "share_of_atoms": 0.107, "formation_energy_eV_per_atom": -1.869, "structure_is_from": "the Materials Project"}], "energy_above_that_mixture_meV_per_atom": -15}, "measured": ["Measured at an unlisted temperature: a = 9.393 Å, b = 6.344 Å, c = 11.031 Å and β = 118.30° (Mizoguchi et al., Inorganic Chemistry, 2014; COD 4341553). The relaxed volume is 0.2% larger. In the measured cell, the relaxed fractional coordinates put every atom but H within 0.05 Å of its measured place, and every H within 0.15 Å. A measured place of H is often rough, above all where it was found with X-rays, which hardly see H and put it too near the atom that it is bonded to.", "Measured: volume 10.34 Å³/atom (293 K, diffraction)."], "notes_on_the_results": {"notes": ["Through its 8 O, Ba shares edges with 1 Ba and 2 Sn, and corners with 2 Ba and 4 Sn. Through its 6 O, Sn1 shares edges with 4 Ba, and corners with 2 Ba. Through its 6 O, Sn2 shares corners with 6 Ba.", "The relaxed crystal is itself among the listed phases, one from the Materials Project, and the Materials Project or the COD lists a sample in its space group.", "No moments survive from a start with parallel spins.", "The band gap is direct, at Γ. The valence bands are as high at the zone-boundary point k = (0.5, 0.5, −0.5), to within 0.01 eV. Here k is in the reciprocal axes of the conventional cell."]}, "run_times": {"relaxation_and_ground_state": ["The learned potential PET-MAD, first guess at the structure, which DFT may not use (56 atoms): 26 s on 4 vCPUs (AMD EPYC).", "r²SCAN single point, 2 runs (56 atoms): 15 s (18 k-points, spin-polarised) and 19 s (72 k-points) on 16 vCPUs (AMD EPYC).", "r²SCAN single point (56 atoms, 12 k-points): 19 s on 4 vCPUs (AMD EPYC).", "r²SCAN relaxation (56 atoms, 18 k-points, 6 steps): 23 s on 16 vCPUs (AMD EPYC).", "r²SCAN single point with band energies, 3 runs (56 atoms, 18 k-points): from 13 s (bands at 15 k-points) to 22 s (bands at 54 k-points) on 16 vCPUs, summing to 49 s.", "r²SCAN+SOC single point with band energies (56 atoms, 12 k-points, bands at 13 k-points): 30 s on 16 vCPUs (AMD EPYC).", "Together these used 39 vCPU-minutes."]}}